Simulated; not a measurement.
{"formula": "SrLaTa2O3N3", "space_group": "P1", "property": "dielectric response", "method": {"name": "r²SCAN perturbation theory, at 0 K", "program": "dft", "known_error": "In our tests against measurements, in r²SCAN, electronic permittivities over 5, in transition metals' compounds, were typically 16% too high (12 crystals), and static ones over 40 were from 6 to 130% too high, the largest worst (8, mostly measured at room temperature)."}, "notes": ["In our tests on crystals that have gaps under 1.5 eV and no Pb or Bi, the electronic permittivity was up to 40% off.", "The indices and the reflectance, at normal incidence, hold well below the gap and above the vibrations, and the polarisability is by Clausius and Mossotti's relation. A single permittivity is a mean over directions, and the single index and the reflectance follow from the mean electronic permittivity. The principal indices are listed lowest first, and the birefringence is their spread.", "Tensors have x along a and y in the plane of a and b, and a Born tensor is that of the atom at its site's listed position, with a row for each direction of the field. An element's sites are numbered in the structure's order.", "The listed frequencies are harmonic, at Γ and transverse, with each degenerate set given once. Stability away from Γ wasn't calculated.", "The static permittivity is for a cell that keeps its shape, so it leaves out any part from a piezoelectric strain.", "The values leave out spin–orbit coupling.", "The remaining notes are on the crystal's structure and ground state.", "The gap in r²SCAN is typically 20 to 30% too narrow, by our tests."], "caution": "Some of these results are doubtful; see the notes after them.", "structure": {"cell": {"a": 5.646, "b": 5.652, "c": 8.292, "alpha": 89.95, "beta": 89.92, "gamma": 89.09}, "sites": [["Sr", "1a", 0, 0, 0], ["Sr", "1a", 0.5019, 0.5237, 0.4972], ["La", "1a", 0.505, 0.4974, 0.9989], ["La", "1a", 1.0023, 0.0331, 0.5009], ["Ta", "1a", 0.0063, 0.5191, 0.755], ["Ta", "1a", 0.4925, 0, 0.7563], ["Ta", "1a", 0.505, 0.0224, 0.2557], ["Ta", "1a", 0.9945, 0.5061, 0.2555], ["O", "1a", 0.1999, 0.2154, 0.7583], ["O", "1a", 0.214, 0.2238, 0.2126], ["O", "1a", 0.2932, 0.7127, 0.2142], ["O", "1a", 0.7055, 0.2941, 0.7195], ["O", "1a", 0.786, 0.8013, 0.7069], ["O", "1a", 0.7949, 0.8043, 0.2647], ["N", "1a", 0.0307, 0.4905, 0.4858], ["N", "1a", 0.2871, 0.7149, 0.7561], ["N", "1a", 0.4413, 0.0126, 0.4845], ["N", "1a", 0.53, 0.0046, 0.9855], ["N", "1a", 0.7158, 0.2934, 0.2516], ["N", "1a", 0.9438, 0.5239, 0.985]], "relaxed_in": "r²SCAN", "starting_structure": "a calculated one from the Materials Project"}, "values": {"static_permittivity": 103, "electronic_permittivity": 7.17, "ionic_permittivity": 96.0, "refractive_index": 2.68, "principal_refractive_indices": [2.466, 2.747, 2.809], "birefringence": 0.343, "reflectance_below_the_gap": 0.208, "electronic_polarisability_Å3_per_formula_unit": 21.3, "static_permittivity_tensor": [[136, 18, -35.3], [18, 109, -7.0], [-35.3, -7.0, 63.7]], "electronic_permittivity_tensor": [[7.04, 0.78, -0.13], [0.78, 6.71, -0.11], [-0.13, -0.11, 7.77]], "born_charges_e": [{"site": "Sr1", "mean": 2.5, "tensor": [[2.59, 0.07, -0.03], [0.08, 2.53, 0.04], [0.02, 0.12, 2.38]]}, {"site": "Sr2", "mean": 2.48, "tensor": [[2.53, -0.23, -0.04], [-0.21, 2.5, 0.07], [0.05, 0.04, 2.41]]}, {"site": "La1", "mean": 4.35, "tensor": [[4.68, -0.58, -0.02], [-0.55, 4.28, -0.22], [-0.16, -0.09, 4.09]]}, {"site": "La2", "mean": 4.36, "tensor": [[4.74, 0.09, 0.01], [0.27, 4.35, -0.15], [-0.22, -0.34, 4.0]]}, {"site": "Ta1", "mean": 7.43, "tensor": [[7.37, 0.42, -0.38], [1.27, 7.03, -0.08], [-0.78, 0.07, 7.88]]}, {"site": "Ta2", "mean": 7.5, "tensor": [[7.38, 1.61, -0.3], [0.57, 7.35, -0.03], [0.25, -0.04, 7.77]]}, {"site": "Ta3", "mean": 7.42, "tensor": [[7.29, 1.3, -0.42], [0.31, 7.21, -0.23], [-0.7, -0.25, 7.75]]}, {"site": "Ta4", "mean": 7.58, "tensor": [[7.64, 0.43, -0.36], [1.16, 7.17, -0.18], [0.35, -0.06, 7.93]]}, {"site": "O1", "mean": -3.19, "tensor": [[-3.22, 1.35, -0.11], [1.77, -4.16, -0.09], [-0.16, -0.19, -2.19]]}, {"site": "O2", "mean": -3.18, "tensor": [[-4.1, 1.68, 0.07], [1.2, -3.15, -0.04], [0.04, -0.07, -2.3]]}, {"site": "O3", "mean": -3.26, "tensor": [[-3.66, -1.31, 0.45], [-1.45, -3.6, -0.18], [0.42, -0.17, -2.52]]}, {"site": "O4", "mean": -3.24, "tensor": [[-3.61, -1.55, 0.19], [-1.55, -3.65, 0.05], [0.24, 0.06, -2.47]]}, {"site": "O5", "mean": -3.25, "tensor": [[-4.06, 1.48, 0.32], [1.17, -3.3, 0.3], [0.35, 0.29, -2.38]]}, {"site": "O6", "mean": -3.27, "tensor": [[-3.31, 1.3, -0.08], [1.88, -4.39, -0.17], [-0.07, -0.14, -2.1]]}, {"site": "N1", "mean": -3.94, "tensor": [[-2.44, 0.01, -0.69], [-0.27, -2.97, -0.37], [-0.27, -0.03, -6.42]]}, {"site": "N2", "mean": -4.22, "tensor": [[-5.28, -2.65, -0.2], [-2.69, -4.88, 0.14], [-0.04, 0.23, -2.51]]}, {"site": "N3", "mean": -4.0, "tensor": [[-3.47, -0.18, 1.1], [-0.03, -2.31, 0.7], [0.6, 0.35, -6.22]]}, {"site": "N4", "mean": -3.87, "tensor": [[-2.42, -0.27, -0.62], [-0.1, -2.93, -0.55], [-0.29, -0.3, -6.26]]}, {"site": "N5", "mean": -4.17, "tensor": [[-5.14, -2.8, -0.1], [-2.53, -4.81, 0.3], [-0.22, 0.34, -2.57]]}, {"site": "N6", "mean": -4.02, "tensor": [[-3.49, -0.14, 1.22], [-0.3, -2.29, 0.68], [0.56, 0.17, -6.29]]}], "infrared_active_frequencies_cm-1": [56, 63, 77, 88, 92, 95, 104, 112, 115, 120, 125, 129, 133, 135, 142, 150, 154, 158, 170, 175, 180, 197, 208, 211, 218, 238, 240, 252, 256, 267, 284, 292, 315, 334, 342, 350, 364, 378, 394, 408, 445, 457, 470, 482, 486, 487, 506, 561, 584, 593, 619, 636, 641, 689, 883, 904, 946], "permittivity_that_each_adds": [18.2, 14.8, 9.07, 3.01, 0.53, 2.23, 3.12, 1.64, 0.34, 0.87, 0.81, 1.06, 0.06, 0.2, 0.36, 1.67, 0.19, 9.67, 1.99, 3.95, 5.88, 0.01, 1.4, 0.3, 1.83, 1.69, 1.49, 0.23, 1.3, 0.02, 2.31, 2.65, 0.68, 0.06, 0.07, 0.02, 0.01, 0.01, 0.02, 0.03, 0.03, 0.0, 0.02, 0.06, 0.01, 0.02, 0.06, 0.01, 0.37, 0.03, 0.17, 0.87, 0.01, 0.52, 0.0, 0.0, 0.04], "other_optical_frequencies_cm-1": [], "highest_polar_longitudinal_frequency_cm-1": 964}, "ground_state": {"method": "r²SCAN", "program": "dft", "energy_above_hull_meV_per_atom": 44, "magnetic_order": "none"}, "notes_on_the_results": {"notes": ["The least direct gap is only 1.43 eV in r²SCAN, whose gaps are usually too narrow, so the electronic permittivity and the figures that grow with it may be too large. In our tests r²SCAN's ε∞ was 7% above measurement in GaAs, but 29% in Cu₂O, whose band edge has d states.", "Of the 96.0 that the ions add to the mean permittivity, 18.2 comes from the vibration at 56 cm⁻¹ (kinetic energy 52% La, 25% O and 14% N), 14.8 from that at 63 cm⁻¹ (35% O, 32% La and 22% N) and 9.67 from that at 158 cm⁻¹ (37% Ta, 30% O, 16% Sr and 11% N). The polar vibrations' mean frequency, weighted by what each adds and taken over inverse squares, is 84 cm⁻¹.", "The lowest optical vibration's kinetic energy is 52% La, 25% O and 14% N, and the highest one's 78% N and 21% O."]}, "run_times": {"this_property": ["r²SCAN DFPT Γ-point phonons, permittivity and Born charges with their ground state (20 atoms, 90 k-points, further k-points of its own for the field's response): 2.9 min on 16 vCPUs (Intel Xeon).", "r²SCAN DFPT Γ-point phonons with their ground state (20 atoms, 350 k-points): 14 min on 16 vCPUs (Intel Xeon).", "Together these used 4.5 vCPU-hours."]}}